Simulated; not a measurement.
{"formula": "SrZr4(PO4)6", "space_group": "R-3", "property": "point defect", "of": {"defect": "interstitial H"}, "method": {"name": "HSE06 supercell at one k-point, with the atoms held where r²SCAN left them after a search in PBEsol, and corrected for its size", "program": "VASP 6.6.1, with our DFT code for the band gap and the permittivities, and pydefect 0.10.1 for the correction", "known_error": "Hydrogen's levels were 0.09 eV from measured ones on average in eight semiconductors, though in wide gaps it came out deep where a shallow state is also seen."}, "notes": ["Charges from +1 to −1 were calculated, in a supercell of 105 atoms whose images lie 9.3 Å apart. There, at one mean-value k-point, away from Γ, VASP relaxed eleven defect structures with PBEsol, and then, with r²SCAN, the best at each charge that the defect held. A relaxation stops, often at its first step in the second functional, once it is predicted to gain under 4 meV more in the first or 8 meV in the second, and that gain is counted. One that runs out of steps may have up to 50 meV left. The size correction (after Kumagai and Oba) uses a static permittivity of 8.9 to 11.9 by axis.", "Only its likeliest places were calculated, so a lower one may have been missed. Only the nearest neighbours are listed, so longer bonds may be left out.", "The remaining notes are on the crystal's structure and ground state.", "The gap in r²SCAN is typically 20 to 30% too narrow, by our tests."], "caution": "Some of these results are doubtful; see the notes after them.", "values": {"host_band_gap_eV": 6.41, "stable_charges": [1, -1], "transition_levels": [{"charges": "+1/-1", "above_valence_band_eV": 4.74, "below_conduction_band_eV": 1.68}]}, "structure": {"cell": {"a": 8.738, "c": 23.458}, "sites": [["Sr", "3a", 0, 0, 0], ["Zr", "6c", 0, 0, 0.1496], ["Zr", "6c", 0, 0, 0.3559], ["P", "18f", 0.0083, 0.2907, 0.7476], ["O", "18f", 0.0025, 0.1822, 0.0881], ["O", "18f", 0.0035, 0.8086, 0.1972], ["O", "18f", 0.0568, 0.2201, 0.4029], ["O", "18f", 0.0652, 0.2187, 0.6975]], "relaxed_in": "r²SCAN", "starting_structure": "a calculated one from the Materials Project"}, "ground_state": {"method": "r²SCAN", "program": "our DFT code", "energy_above_hull_meV_per_atom": 0, "magnetic_order": "none"}, "notes_on_the_results": {"notes": ["VASP then ran HSE06 on three of the defect's structures and on the perfect cell, with the atoms held. Those are the states that were stable in r²SCAN or might become so, and the hybrid hasn't tested any other charge. The valence-band top is the perfect cell's highest level, moved by r²SCAN's step from its k-point to the true top, and the gap of 6.4 eV is HSE06's by our DFT code.", "As the Fermi level rises through the gap, the defect's charge goes from +1 to −1. (+1/−1) lies 4.74 eV above the valence-band top and 1.68 eV below the conduction-band bottom. It takes more than one electron at once (negative U), and there the charge 0 lies 0.83 eV higher.", "Counting from the valence-band top, the study from r²SCAN's energies, in the same gap, has (+1/−1) at 4.63 eV.", "At a charge of +1, it has 1 O at 0.99 Å. At a charge of −1, it has 1 P at 1.42 Å.", "HSE06 often makes so wide a gap too narrow, by a few tenths of an eV or, in the widest, by over 2 eV, so levels may lie further from one edge or both than is given, and one just inside the true gap may be missed."]}, "run_times": {"this_property": ["Our DFT code, r²SCAN single point (35 atoms, 25 k-points): 13 s on 4 vCPUs (AMD EPYC).", "Our DFT code, HSE06 single point with band energies (35 atoms, 16 k-points, bands at 1 k-point): 96 s on 16 vCPUs (AMD EPYC).", "Our DFT code, r²SCAN single point with band energies (35 atoms, 50 k-points, bands at 4 k-points): 13 s on 16 vCPUs (AMD EPYC).", "Our DFT code, r²SCAN DFPT Γ-point phonons, permittivity and Born charges with their ground state (35 atoms, 25 k-points, further k-points of its own for the field's response): 83 s on 16 vCPUs (AMD EPYC).", "pydefect, finite-size charge corrections, 13 runs: 2 to 4 s each on 4 vCPUs (AMD EPYC), summing to 34 s.", "Its runs, timed or not, include those on the perfect crystal, and the semilocal search for the defect's structures."]}}